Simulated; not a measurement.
{"step": "HCN* → CN* + H*", "face": "NiSi(111)", "about": "Part of a network of reactions for the thermal atomic layer deposition of NiSi on itself. The slab was cut from the crystal at rev-vdW-DF2's lattice (a = 5.156, b = 3.364, c = 5.600 Å), and is 8.2 Å thick, with its lowest 57% of atoms held and Ni and Si outermost. In rev-vdW-DF2 it had the lowest surface energy, by only 1 to 3%, of 39 endings of 9 low-index faces that aren't polar, each in its smallest cell, at chemical potentials midway between those of the film's equilibria with its two neighbouring solids. In rev-vdW-DF2's tests of this slab with Cl, CO and an adatom, a finer k-mesh than the energies' moved an energy of adsorption by up to 0.01 eV (0.8%), a wider cell (where the site was the same) by 0.009 eV (0.7%), and more held layers by 0.03 eV (2.3%), where the percentages are of those energies' mean size.", "method": "Plane-wave PAW DFT in our DFT code. rev-vdW-DF2 made the structures and vibrations, from starts that learned potentials proposed, and r²SCAN+rVV10, optB88-vdW and RPBE are single points on those structures. optB88-vdW is close kin to rev-vdW-DF2, so their agreement shows little, and RPBE has no dispersion, so it binds large fragments too weakly. A star marks what is adsorbed. Each fragment is alone in its cell on a clean face, where a film that grows is crowded and rough. Energies are electronic, with no zero-point energy unless they say so. The slab is Ni42Si48, with its lowest 51 atoms held, in a cell of 1.16 nm² by 22.5 Å, with a dipole correction. Its k-mesh is 2×2 shifted for structures and 3×3 shifted for energies, which are extrapolated from a Gaussian smearing of 0.2 eV. Each energy had a search for lower electronic states. rev-vdW-DF2's also tested for a magnet, and the other methods have spin only where it found one. Wavenumbers are with the slab held still, so by the reduced mass the stretch of a bond to one of its atoms is too low, by up to about half where that atom is much the lighter. Reactants and products are each at their lowest found, and apart, from runs that aren't among those timed here. Free molecules and solids were relaxed in rev-vdW-DF2 too, in cells and meshes of their own, and each method has one cutoff for them and the slab. Atoms count as bonded within 1.22 times the sum of their covalent radii plus 0.1 Å, and hollows of different stacking aren't told apart.", "search": "The learned potential PET-MAD began 18 scans and 40 guesses with the bonds half made, and refined the lowest, which it also tried at 24 other places. Another learned potential climbed from 32 copies of the lowest tops. DFT tried 3 of the lowest paths, and a lower one may exist. Moves between sites and conformers are taken to be faster than the step. One calculator jumped between all these structures, which is the likely cause of any warning on its trajectory's energy.", "known_errors": ["Against 15 barriers of small molecules on Ru, Rh, Ir and NiAl, derived from measurements (three are those of functionals that match molecular beams, one of them RPBE), the mean absolute error was 0.41 eV (46% of the mean size) in rev-vdW-DF2, 0.50 (55%) in r²SCAN+rVV10, 0.35 (39%) in optB88-vdW and 0.16 (18%) in RPBE. On average rev-vdW-DF2 put the 7 from the gas 0.56 eV (77%) too low, the 5 splittings on the surface 0.29 eV (31%) too low and the 3 recombinations 0.28 eV (22%) too high. In rev-vdW-DF2, 29 differences between them of over 0.2 eV (0.87 on average) were 58% off, and 86% had the right sign. So rev-vdW-DF2 missed our pass mark (0.2 eV and 25%, with differences under 50% off and 85% right in sign). RPBE met it. Trends between faces are barely tested. No measured case had a halogen, a precursor or a large ligand, or was on Mo or a silicide.", "A random 162 steps were searched again on PET-MAD alone, about three times as hard and from another seed. In rev-vdW-DF2 its top was over 0.1 eV lower (about 14% of a typical barrier) in 24, and that much higher in 11. Only 10 of the lower ones were converged saddles that lead to the products, and those were at most 0.5 eV lower.", "As a test of the program alone, VASP made r²SCAN+rVV10 single points on the same structures for 1099 steps of smaller fragments without spin. Its barriers differed from our DFT code's by a mean 0.004 eV (0.6% of their mean size), and by at most 0.03."], "outcome": "The top is a saddle that was converged on DFT's forces, with a negative curvature along its mode. DFT relaxations from its two sides gave the structures before and after it. Those could stop at 0.05 eV/Å, so either may be a shelf and no true minimum.", "top_above_the_reactants_eV": {"rev-vdW-DF2": 1.37, "r²SCAN+rVV10": 1.41, "optB88-vdW": 1.42, "RPBE": 1.47, "range": "0.10 eV, 7% of their mean size (0.05 eV without RPBE)"}, "top_above_the_free_molecule_eV": {"rev-vdW-DF2": -0.76, "r²SCAN+rVV10": -1.0, "optB88-vdW": -0.65, "RPBE": 0.13, "range": "1.13 eV, 178% of their mean size (0.35 eV without RPBE)", "signs": "differ, but only by RPBE's"}, "reaction_energy_eV": {"rev-vdW-DF2": 0.37, "r²SCAN+rVV10": 0.32, "optB88-vdW": 0.37, "RPBE": 0.4, "range": "0.08 eV, 22% of their mean size (0.05 eV without RPBE)", "signs": "agree"}, "rates": {"about": "By transition-state theory, at kT/h over the highest in free energy of the top and the two sides, with no tunnelling, diffusion or count of equivalent paths. Where two fragments meet, a constant is per site, and is to be multiplied by both coverages. The adsorbate's atoms vibrate harmonically on a rigid slab, with imaginary modes and those under 50 cm⁻¹ raised to that, which understates the entropy of what is loosely bound.", "°C": [200, 300, 400], "forward": {"rev-vdW-DF2_zero_point_change_to_the_top_eV": -0.15, "rev-vdW-DF2_prefactor_over_the_top_at_300_°C_per_s": "1.9e+13", "log10_rate_constant_per_s": {"rev-vdW-DF2": [0.1, 2.5, 4.2], "r²SCAN+rVV10": [-0.2, 2.2, 3.9], "optB88-vdW": [-0.3, 2.1, 3.9], "RPBE": [-0.9, 1.7, 3.5], "range": [1.0, 0.8, 0.7], "range_without_RPBE": [0.4, 0.4, 0.3]}}, "backward": {"rev-vdW-DF2_zero_point_change_to_the_top_eV": -0.06, "rev-vdW-DF2_prefactor_over_the_top_at_300_°C_per_s": "1.4e+13", "log10_rate_constant_per_s": {"rev-vdW-DF2": [3.0, 4.8, 6.1], "r²SCAN+rVV10": [2.1, 4.1, 5.5], "optB88-vdW": [2.5, 4.4, 5.8], "RPBE": [2.3, 4.3, 5.6], "range": [0.9, 0.7, 0.6], "range_without_RPBE": [0.9, 0.7, 0.6]}}, "from_the_gas": {"about": "Of an ideal gas that is trapped at every collision, and then either leaves or takes this step, on 15 sites a nm².", "collisions_per_site_and_s_at_10_Pa": [16000.0, 14000.0, 13000.0], "log10_chance_per_collision": {"rev-vdW-DF2": [0.0, 0.0, 0.0], "r²SCAN+rVV10": [0.0, 0.0, 0.0], "optB88-vdW": [0.0, 0.0, 0.0], "RPBE": [-4.8, -4.6, -4.4], "range": [4.8, 4.6, 4.4], "range_without_RPBE": [0.0, 0.0, 0.0]}}}, "in_rev-vdW-DF2": {"apart": {"HCN*": "C to 1 Ni and 1 Si; N to 2 Si", "CN*": "C to 1 Ni and 2 Si; N to 2 Si", "H*": "H to 1 Si"}, "along_the_path": {"before": {"eV_against_the_top_on_the_structures_mesh": -1.39, "parting_C1–H2_Å": 1.1, "bonded": "C to 1 Ni and 1 Si; N to 2 Si"}, "top": {"eV_against_the_top_on_the_structures_mesh": 0.0, "parting_C1–H2_Å": 1.97, "bonded": "C to 1 Ni and 1 Si; H to 1 Ni; N to 2 Si"}, "after": {"eV_against_the_top_on_the_structures_mesh": -0.34, "parting_C1–H2_Å": 2.51, "bonded": "C to 1 Ni and 1 Si; H to 2 Ni; N to 2 Si"}}, "at_the_top": {"bonds_to_the_slab_Å": {"C1–Ni(s)": [1.87], "C1–Si(s)": [1.9], "H2–Ni(s)": [1.49], "N3–Si(s)": [1.84, 1.9]}, "own_bonds_Å": {"C1–N3": 1.31}, "bader_charge_e": -1.96, "bader_charges_e": {"C1": -0.17, "H2": -0.07, "N3": -1.72}, "work_function_eV": {"clean": 4.92, "with_it": 4.87}, "d_band_centre_of_the_bonded_atoms_when_clean_eV": -1.9, "largest_move_of_a_slab_atom_Å": 0.53, "wavenumbers_cm-1": "322i 261 349 400 488 533 682 1297 1851", "structure_Å": "C1 0.00 0.00 0.34; H2 -1.33 1.15 1.24; N3 1.19 0.51 0.56; Si(s) -0.34 -1.70 -0.43; Ni(s) -1.39 1.11 -0.25; Si(s) 0.97 2.15 -0.37; Si(s) 2.58 -0.31 -0.32"}}, "notes": ["No barrier was sought between the gas and its adsorbed state."], "run_times": ["a search for a fragment's poses with the learned potential PET-MAD (93 atoms): 252 s on 16 vCPUs (AMD EPYC).", "a search for a step's saddles with the learned potential PET-MAD (93 atoms): 1,344 s on 16 vCPUs (AMD EPYC).", "rev-vdW-DF2 search for a saddle and its ends in our DFT code, with the learned potential PET-MAD choosing the steps, 2 runs (93 atoms): 555 to 780 s each on 16 vCPUs (AMD EPYC).", "rev-vdW-DF2 relaxation of a slab in our DFT code (90 atoms): 40 s on 16 vCPUs (AMD EPYC).", "rev-vdW-DF2 single point on a slab in our DFT code, with a search for lower electronic states, 3 runs (90 to 93 atoms): 17 to 339 s each on 16 vCPUs (AMD EPYC).", "r²SCAN+rVV10 single point on a slab in our DFT code, with a search for lower electronic states, 2 runs (90 to 93 atoms): 106 to 217 s each on 16 vCPUs (AMD EPYC).", "optB88-vdW single point on a slab in our DFT code, with a search for lower electronic states, 2 runs (90 to 93 atoms): 37 to 68 s each on 16 vCPUs (AMD EPYC).", "RPBE single point on a slab in our DFT code, with a search for lower electronic states, 2 runs (90 to 93 atoms): 27 to 51 s each on 16 vCPUs (AMD EPYC).", "searches for saddles and their ends with a learned potential, and not DFT (93 atoms): 23 s on one shared H100.", "rev-vdW-DF2 force constants of an adsorbate by finite differences in our DFT code (93 atoms): 323 s on 16 vCPUs (AMD EPYC)."]}